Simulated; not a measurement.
{"formula": "CaHf3TiSe8", "space_group": "R-3m", "property": "orbital make-up of the electronic states", "method": {"name": "r²SCAN+rVV10, with Löwdin's projections of the states", "program": "our DFT code", "known_error": "In our tests on 61 crystals, our DFT code and VASP agreed within 0.05 eV on a centre and 1 point on a share nine times in ten, but another choice of orbitals often changes a share by 10 to 60% of itself, and typically moves a centre by 0.1 eV, or by 0.3 for an early metal's d and 0.7 for a metal's p."}, "notes": ["Our DFT code projects the states on free atoms' orbitals, made orthogonal by Löwdin's method, and our own script averages over energy, so counts and shares are approximate.", "A shell's centre is the mean energy of the middle 80% of its filled states, over all its element's atoms, and its marks are the means around their 10% and 90% points. Its count includes its share of the bonds, so a formally empty shell has one too.", "Energies are from the Fermi level, and states are counted down to −17 eV. A shell may have gaps between its marks, so its centre is a mean and needn't be a level. Weight in a distant band can pull a mark far out, and the centre too.", "Densities of states are of both spins, and are converged to about 5%, except beside narrow peaks and in dips. Those at the Fermi level are averaged over about 0.1 eV, so beside a steep edge they take in its tail.", "The rest of the states lies in shells that aren't named, such as most elements' outer s, or in no orbital, as between the atoms. Most metals' empty p shells aren't projected on, so their neighbours' counts and shares take in part of that weight.", "The empty d shell of Ca is projected on for the shares, and not for the counts.", "The d shell of Ca is wide enough to take in part of the neighbours' states, so its weight at the Fermi level can be too high.", "These states are calculated without spin–orbit coupling, which would split Hf 5d and Se 4p.", "The remaining notes are on the crystal's structure and ground state.", "Without a U, r²SCAN+rVV10 can turn an insulating sulfide or selenide with moments into a metal, as r²SCAN did GaV₄S₈ in our tests, though most such metals had no gap in HSE06 either.", "r²SCAN+rVV10 can give a metal moments that are too large, or that the real one lacks, and can choose the wrong order."], "caution": "The crystal's structure or ground state is in some doubt; see the notes after the results.", "structure": {"cell": {"a": 7.485, "c": 20.316}, "sites": [["Ca", "3a", 0, 0, 0], ["Hf", "9d", 0.5, 0, 0.5], ["Ti", "3b", 0, 0, 0.5], ["Se", "6c", 0, 0, 0.2439], ["Se", "18h", 0.1628, 0.8372, 0.5767]], "relaxed_in": "r²SCAN+rVV10", "starting_structure": "a calculated one, made by putting other elements into a structure from the Materials Project or the Crystallography Open Database and relaxing it with the learned potential PET-OMat"}, "values": {"filled_shells": {"Hf 5d": {"electrons_per_atom": 2.7, "centre_eV": null, "lower_mark_eV": null, "upper_mark_eV": -2.0}, "Ti 3d": {"electrons_per_atom": 2.8, "centre_eV": -2.34, "lower_mark_eV": -6.3, "upper_mark_eV": -0.2}, "Se 4p": {"electrons_per_atom": 4.7, "centre_eV": -3.72, "lower_mark_eV": -5.3, "upper_mark_eV": -2.2}}, "states_at_the_fermi_level_per_eV_per_atom": 0.22, "mean_states_per_eV_per_atom_in_ranges_from_the_fermi_level": {"−1.5 to 0 eV": 0.12, "−0.3 to 0 eV": 0.27, "0 to 0.3 eV": 0.28, "0 to 1.5 eV": 0.48}, "shares_at_the_fermi_level_percent": {"Ti 3d": 47, "Hf 5d": 31, "Se 4p": 15, "Ca 3d": 2, "the rest": 5}, "states_at_the_fermi_level_per_eV_per_atom_of_its_element": {"Ca 3d": 0.052, "Hf 5d": 0.29, "Ti 3d": 1.32, "Se 4p": 0.054}}, "ground_state": {"method": "r²SCAN+rVV10", "program": "our DFT code", "energy_above_hull_meV_per_atom": 16, "magnetic_order": "ferrimagnetic", "kind_of_order_is_decided_in_this_method": false}, "notes_on_the_results": {"notes": ["Part of Hf 5d lies far down, among the s bands, which pull its lower mark down to −11.5 eV, and can pull its centre too, which comes out at −4.47 eV, so neither is given as a value.", "Within 1.5 eV of the Fermi level the density of states, per eV and atom and averaged over about 0.1 eV, is highest (0.64) at +1.20 eV. Unaveraged, it is under 0.002, as in a gap or a very light band, from about −1.12 to −0.62 eV.", "The remaining notes are on the crystal's structure and ground state.", "A non-collinear magnetic order, of which none was calculated, is likely to be lower.", "In its magnetic order, a distortion shifts atoms by up to 0.03 Å, which is averaged out in the structure that is given."]}, "run_times": {"this_property": ["Our DFT code, r²SCAN+rVV10 single point with density of states, 2 runs (26 atoms, 108 k-points, 600-point k-mesh for the density of states, spin-polarised): 10 to 14 min each on 16 vCPUs (AMD EPYC).", "Of these, the runs added for the analysis of the shells (methods run: r²SCAN+rVV10) used 3.6 vCPU-hours.", "Of these, the runs added for the analysis of the Fermi level (methods run: r²SCAN+rVV10) used 2.8 vCPU-hours.", "A calculation may also rest on runs that weren't added for it."]}}